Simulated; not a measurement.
{"formula": "C9H9NO3S", "space_group": "P-1", "property": "band gap under pressure", "method": {"name": "r²SCAN+rVV10, from cells of slightly less and more volume with the shape and atoms relaxed, at 0 K", "program": "dft", "known_error": "In our tests of r²SCAN on nine mostly stiff crystals without moments, the gap's dE/d ln V was on average 1.0 eV from the measured one and its dE/dP 7 meV per GPa, though a soft crystal's error per GPa can be many times that."}, "notes": ["Its molecules, chains or layers are only weakly bound to one another, so the modulus, and any slope per GPa, is rough.", "The remaining notes are on the crystal's structure and ground state.", "In a crystal of molecules, the gap in r²SCAN+rVV10 was typically 35 to 45% narrower than by G₀W₀ in our tests."], "structure": {"cell": {"a": 7.27, "b": 8.4, "c": 8.632, "alpha": 67.74, "beta": 69.79, "gamma": 65.26}, "sites": [["C", "2i", 0.1704, 0.2425, 0.4262], ["C", "2i", 0.1951, 0.9964, 0.1126], ["C", "2i", 0.201, 0.4162, 0.2937], ["C", "2i", 0.2374, 0.4303, 0.1115], ["C", "2i", 0.2455, 0.2906, 0.0534], ["C", "2i", 0.2638, 0.5908, 0.9905], ["C", "2i", 0.2758, 0.3181, 0.8773], ["C", "2i", 0.2937, 0.6174, 0.8171], ["C", "2i", 0.2996, 0.4796, 0.7611], ["H", "2i", 0.0066, 0.2538, 0.4604], ["H", "2i", 0.0602, 0.0666, 0.0548], ["H", "2i", 0.1678, 0.8844, 0.2234], ["H", "2i", 0.2214, 0.2173, 0.5407], ["H", "2i", 0.2623, 0.6931, 0.0388], ["H", "2i", 0.2828, 0.2125, 0.8308], ["H", "2i", 0.3313, 0.9422, 0.0185], ["H", "2i", 0.3144, 0.7422, 0.7257], ["H", "2i", 0.3242, 0.4973, 0.625], ["O", "2i", 0.1901, 0.5383, 0.3436], ["O", "2i", 0.2522, 0.8943, 0.4528], ["O", "2i", 0.4697, 0.9682, 0.6993], ["N", "2i", 0.221, 0.1269, 0.1698], ["S", "2i", 0.3127, 0.0509, 0.3458]], "relaxed_in": "r²SCAN+rVV10", "starting_structure": "a measured one from the Crystallography Open Database"}, "values": {"gap_slope_with_pressure_meV_per_GPa": -122, "gap_slope_with_log_volume_eV": 1.49, "least_direct_gap_slope_with_log_volume_eV": 1.48, "hydrostatic_bulk_modulus_GPa": 12.2}, "ground_state": {"method": "r²SCAN+rVV10", "program": "dft", "energy_above_hull_meV_per_atom": 250, "band_gap_eV": 2.63, "magnetic_order": "none"}, "notes_on_the_results": {"notes": ["With 2% less and more volume (steps of 0.02 in ln V), and the shape and atoms relaxed, the pressure changes by +0.26 and −0.23 GPa, which is a bulk modulus of 12.2 GPa. Each 1% of volume changes a by 0.75%, b by 0.12% and c by 0.30%, and the angles too.", "The r²SCAN+rVV10 gap changes by −28 meV when squeezed and by +32 meV when stretched, so dE/d ln V is 1.49 eV and dE/dP is −122.5 meV per GPa.", "The least direct gap changes by −29 meV when squeezed and by +31 meV when stretched, so its dE/d ln V is 1.48 eV and its dE/dP is −121.7 meV per GPa.", "The remaining notes are on the crystal's structure and ground state.", "Its volume ends 6% smaller than in the measured structure from which it began. The calculation leaves out thermal and zero-point expansion."]}, "run_times": {"this_property": ["r²SCAN+rVV10 relaxation in a fixed cell, 11 runs (46 atoms, 100 k-points): from 21 s (4 steps) to 2.8 min (9 steps) on 16 vCPUs, summing to 12 min.", "r²SCAN+rVV10 single point with band energies, 3 runs (46 atoms, bands at 55 k-points): from 19 s to 24 s (both of those: 24 k-points) on 16 vCPUs, summing to 66 s.", "Together these used 3.5 vCPU-hours."]}}